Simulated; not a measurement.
{"formula": "Y4Ni3MnO12", "space_group": "P-1", "property": "band gap and magnetic moments under pressure", "method": {"name": "r²SCAN+U (U = 2.4 eV on Ni and 1.7 eV on Mn), from cells of slightly less and more volume with the shape and atoms relaxed, at 0 K", "program": "dft", "known_error": "In our tests of r²SCAN on nine mostly stiff crystals without moments, the gap's dE/d ln V was on average 1.0 eV from the measured one and its dE/dP 7 meV per GPa, though a soft crystal's error per GPa can be many times that, and those tests say nothing of a magnet's slopes."}, "notes": ["The remaining notes are on the crystal's structure and ground state.", "In our tests on oxides, the gap in r²SCAN with a U missed measured ones by 0.5 eV on average, and was about as often too wide as too narrow.", "r²SCAN+U can choose the wrong magnetic order, or give one to a crystal that really has none."], "caution": "Some of these results are doubtful; see the notes after them.", "structure": {"cell": {"a": 5.206, "b": 5.526, "c": 7.458, "alpha": 89.68, "beta": 89.76, "gamma": 89.92}, "sites": [["Y", "2i", 0.0171, 0.573, 0.2484], ["Y", "2i", 0.4797, 0.07, 0.247], ["Ni", "1a", 0, 0, 0], ["Ni", "1b", 0, 0, 0.5], ["Ni", "1e", 0.5, 0.5, 0], ["Mn", "1h", 0.5, 0.5, 0.5], ["O", "2i", 0.1041, 0.0322, 0.7577], ["O", "2i", 0.1857, 0.2929, 0.0534], ["O", "2i", 0.2019, 0.3126, 0.45], ["O", "2i", 0.2973, 0.8096, 0.0505], ["O", "2i", 0.3164, 0.7924, 0.4453], ["O", "2i", 0.3986, 0.5328, 0.7432]], "relaxed_in": "r²SCAN+U (U = 2.4 eV on Ni and 1.7 eV on Mn)", "starting_structure": "a guess, made by putting other elements into another crystal's structure, and relaxing or resizing it with learned potentials"}, "values": {"gap_slope_with_pressure_meV_per_GPa": null, "gap_slope_with_log_volume_eV": null, "least_direct_gap_slope_with_log_volume_eV": null, "log_moment_slope_with_log_volume": 0.52, "hydrostatic_bulk_modulus_GPa": 193}, "ground_state": {"method": "r²SCAN+U", "program": "dft", "energy_above_hull_meV_per_atom": 0, "band_gap_eV": 0.6, "magnetic_order": "ferromagnetic"}, "notes_on_the_results": {"notes": ["With 2% less and more volume (steps of 0.02 in ln V), and the shape and atoms relaxed, in the same magnetic order, the pressure changes by +4.03 and −3.68 GPa, which is a bulk modulus of 193 GPa. Each 1% of volume changes a by 0.35%, b by 0.33% and c by 0.32%, and the angles too.", "The r²SCAN+U gap changes by +1 meV when squeezed and by −12 meV when stretched. Those make no single slope. The squeezed side alone gives a dE/d ln V of −0.03 eV and the stretched side −0.58, and neither counts as a result.", "The least direct gap changes by +6 meV when squeezed and by −17 meV when stretched. Those make no single slope. The squeezed side alone gives a dE/d ln V of −0.32 eV and the stretched side −0.86, and neither counts as a result.", "The integral of the spin density's size, which is 0.40 μB per atom, changes by −0.96% when squeezed and by +1.10% when stretched, so d ln m/d ln V is 0.52. The net moment doesn't change.", "The remaining notes are on the crystal's structure and ground state.", "The gap depends on the magnetic order: on the k-points of the final runs in r²SCAN+U, an order with opposed spins at +11.2 meV per Ni or Mn atom has a gap about 0.3 eV wider than the given order's."]}, "run_times": {"this_property": ["r²SCAN+U relaxation in a fixed cell, 11 runs (20 atoms, 192 k-points, spin-polarised): from 34 s (1 step) to 88 s (4 steps) on 16 vCPUs (AMD EPYC), summing to 12 min.", "r²SCAN+U single point with band energies, 3 runs (20 atoms, 192 k-points, spin-polarised): from 34 s (bands at 74 k-points) to 46 s (bands at 96 k-points) on 16 vCPUs (AMD EPYC), summing to 2.0 min.", "Together these used 3.8 vCPU-hours."]}}